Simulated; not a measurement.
{"series": "Al_ad in monolayer MoS₂", "what_changes": "the biaxial strain", "about": "These values are gathered from the members' own records, and the series may have further members that aren't given here. A pair of members is compared in the methods that have both. The methods disagree on it if two put it in opposite orders, each by more than any stated margin, and it's otherwise too close to tell if one is within that margin. Signs are counted likewise. A percentage is null where the mean size is within the margin. Agreement between methods doesn't show that they're right.", "quantities": [{"quantity": "the neutral defect's formation energy, with every element from its own phase, in eV", "methods_and_checks": ["Plane-wave DFT, of single defects or pairs in free-standing monolayers, in cells of 72 to 252 sites at Γ, with no spin–orbit coupling. Each charge's lowest shape and spin was searched for, and charged cells are corrected to a lone defect. HSE06, r²SCAN+rVV10 and rev-vdW-DF2 are relaxed on their own lattices. The screened hybrid, whose exact exchange follows the sheet's screening, is a single point on HSE06's structure. X_Y is X on a site of Y, v a vacancy, ad an adatom and i an interstitial. The levels missed their lab check, by about 15% of the gap against 12 that were measured on substrates, and ordered those no better than chance. HSE06's type of doping was right in 24 of 26 cases. No formation energy was checked against a measurement."], "members": [{"member": "-2%", "HSE06": 2.3, "r²SCAN+rVV10": 2.24, "rev-vdW-DF2": 1.79}, {"member": "0%", "note": "The defect overlaps its images, so this value depends on the cell's size. In r²SCAN+rVV10 it moves by +0.19 eV from Γ to the zone's boundary. In r²SCAN+rVV10 and rev-vdW-DF2 a carrier spreads over the cell, unlike in HSE06.", "HSE06": 2.1, "r²SCAN+rVV10": 2.07, "rev-vdW-DF2": 1.75}, {"member": "+2%", "note": "A carrier spreads over the cell, so this value depends on the cell's size. In r²SCAN+rVV10 it moves by +0.23 eV from Γ to the zone's boundary.", "HSE06": 1.73, "r²SCAN+rVV10": 1.74, "rev-vdW-DF2": 1.44}, {"member": "+4%", "note": "A carrier spreads over the cell, so this value depends on the cell's size. In r²SCAN+rVV10 it moves by +0.24 eV from Γ to the zone's boundary.", "HSE06": 1.39, "r²SCAN+rVV10": 1.44, "rev-vdW-DF2": 1.15}], "agreement": {"margin": 0.1, "all methods": {"on_each_member's_sign": {"agree": 4, "disagree": 0}, "on_each_pair's_order": {"agree": 5, "disagree": 0, "too_close_to_tell": 1}}, "r²SCAN+rVV10 against HSE06": {"on_each_member's_sign": {"agree": 4, "disagree": 0}, "on_each_pair's_order": {"agree": 6, "disagree": 0}, "mean_difference": -0.0075, "mean_absolute_difference_as_percent_of_the_mean_size": 2.0, "mean_absolute_difference_in_changes_between_members_as_percent_of_their_mean_size": 11.9}, "rev-vdW-DF2 against HSE06": {"on_each_member's_sign": {"agree": 4, "disagree": 0}, "on_each_pair's_order": {"agree": 5, "disagree": 0, "too_close_to_tell": 1}, "mean_difference": -0.347, "mean_absolute_difference_as_percent_of_the_mean_size": 18.5, "mean_absolute_difference_in_changes_between_members_as_percent_of_their_mean_size": 28.1}}}, {"quantity": "the (+1/0) level, in eV above the middle of each method's own gap", "methods_and_checks": ["Plane-wave DFT, of single defects or pairs in free-standing monolayers, in cells of 72 to 252 sites at Γ, with no spin–orbit coupling. Each charge's lowest shape and spin was searched for, and charged cells are corrected to a lone defect. HSE06, r²SCAN+rVV10 and rev-vdW-DF2 are relaxed on their own lattices. The screened hybrid, whose exact exchange follows the sheet's screening, is a single point on HSE06's structure. X_Y is X on a site of Y, v a vacancy, ad an adatom and i an interstitial. The levels missed their lab check, by about 15% of the gap against 12 that were measured on substrates, and ordered those no better than chance. HSE06's type of doping was right in 24 of 26 cases. No formation energy was checked against a measurement."], "members": [{"member": "-2%", "note": "HSE06's gap is 2.50 eV.", "HSE06": 0.56, "screened hybrid": 0.49, "r²SCAN+rVV10": 0.43, "rev-vdW-DF2": 0.35}, {"member": "0%", "note": "HSE06's gap is 2.22 eV. The defect overlaps its images, so this value depends on the cell's size. In r²SCAN+rVV10 it moves by +0.19 eV from Γ to the zone's boundary. In r²SCAN+rVV10, rev-vdW-DF2 and r²SCAN+rVV10 with spin–orbit coupling a carrier spreads over the cell, unlike in HSE06.", "HSE06": 0.59, "screened hybrid": 0.6, "r²SCAN+rVV10": 0.45, "rev-vdW-DF2": 0.45}, {"member": "+2%", "note": "HSE06's gap is 1.75 eV. A carrier spreads over the cell, so this is a shallow, band-like level whose depth is mostly set by the cell's size, above all in the screened hybrid. In r²SCAN+rVV10 it moves by +0.22 eV from Γ to the zone's boundary.", "HSE06": 0.38, "screened hybrid": 0.38, "r²SCAN+rVV10": 0.23, "rev-vdW-DF2": 0.26}, {"member": "+4%", "note": "HSE06's gap is 1.29 eV. A carrier spreads over the cell, so this is a shallow, band-like level whose depth is mostly set by the cell's size, above all in the screened hybrid. In r²SCAN+rVV10 it moves by +0.23 eV from Γ to the zone's boundary.", "HSE06": 0.16, "screened hybrid": 0.16, "r²SCAN+rVV10": 0.03, "rev-vdW-DF2": 0.07}], "agreement": {"margin": 0.1, "all methods": {"on_each_member's_sign": {"agree": 3, "disagree": 0, "too_close_to_tell": 1}, "on_each_pair's_order": {"agree": 4, "disagree": 0, "too_close_to_tell": 2}}, "screened hybrid against HSE06": {"on_each_member's_sign": {"agree": 4, "disagree": 0}, "on_each_pair's_order": {"agree": 5, "disagree": 0, "too_close_to_tell": 1}, "mean_difference": -0.015, "mean_absolute_difference_as_percent_of_the_mean_size": 4.7, "mean_absolute_difference_in_changes_between_members_as_percent_of_their_mean_size": 16.3}, "r²SCAN+rVV10 against HSE06": {"on_each_member's_sign": {"agree": 3, "disagree": 0, "too_close_to_tell": 1}, "on_each_pair's_order": {"agree": 5, "disagree": 0, "too_close_to_tell": 1}, "mean_difference": -0.138, "mean_absolute_difference_as_percent_of_the_mean_size": 32.5, "mean_absolute_difference_in_changes_between_members_as_percent_of_their_mean_size": 4.8}, "rev-vdW-DF2 against HSE06": {"on_each_member's_sign": {"agree": 3, "disagree": 0, "too_close_to_tell": 1}, "on_each_pair's_order": {"agree": 4, "disagree": 0, "too_close_to_tell": 2}, "mean_difference": -0.14, "mean_absolute_difference_as_percent_of_the_mean_size": 33.1, "mean_absolute_difference_in_changes_between_members_as_percent_of_their_mean_size": 25.9}}}]}